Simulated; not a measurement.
{"formula": "SrRhPd2Ga4", "space_group": "R-3m", "property": "Bader charges", "method": {"name": "r²SCAN, with Bader's analysis of the density", "program": "our DFT code", "known_error": "In our tests on over 100 crystals, our DFT code's and VASP's mean charges of an element differed by 0.01 e in the median, and by about 0.3 e at most, in perchlorates, where our DFT code's match a calculation with all the electrons."}, "notes": ["Sites are numbered by element in the order of the structure's list, and are given only where an element's atoms differ by 0.05 e or more.", "A Bader charge is not an oxidation state: in a salt it's usually smaller, and in an alloy it also counts how the atoms share the space.", "Our own script averages the atoms' charges, and gives any maximum of the density on a bond between two like atoms of a non-metal or metalloid to those atoms.", "Electrons between the atoms, as in an electride, count as an atom's unless the density has a maximum there."], "structure": {"cell": {"a": 4.244, "c": 28.303}, "sites": [["Sr", "3a", 0, 0, 0], ["Rh", "3b", 0, 0, 0.5], ["Pd", "6c", 0, 0, 0.2292], ["Ga", "6c", 0, 0, 0.1349], ["Ga", "6c", 0, 0, 0.4076]], "relaxed_in": "r²SCAN", "starting_structure": "a calculated one from the Alexandria database"}, "values": {"mean_charges_e": {"Sr": 1.37, "Rh": -0.69, "Pd": -0.78, "Ga": 0.22}, "charges_of_unlike_sites_e": {"Ga1": 0.55, "Ga2": -0.11}, "mean_basin_volumes_Å3": {"Sr": 20.6, "Rh": 16.6, "Pd": 20.7, "Ga": 17.1}}, "ground_state": {"method": "r²SCAN", "program": "our DFT code", "energy_above_hull_meV_per_atom": 71, "magnetic_order": "none"}, "run_times": {"this_property": ["Our DFT code, r²SCAN single point with Bader charges (8 atoms, 722 k-points): 23 s on 4 vCPUs (AMD EPYC)."]}}